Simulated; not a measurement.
{"formula": "Ba3Sr2Ir", "space_group": "C2/c", "property": "electric field gradients and quadrupole couplings", "method": {"name": "r²SCAN+rVV10", "program": "dft", "known_error": "These runs use the DFT code's usual PAW data, as the ground state did."}, "notes": ["The gradients are for atoms at rest. Vzz is the tensor's principal value of largest size. A coupling is the size of eQVzz/h, for the isotope's tabulated quadrupole moment Q (Stone, IAEA, INDC(NDS)-0833, 2021). A site's number counts its element's sites in the structure's order.", "Spin–orbit coupling is left out, which can move the gradients at and beside Ir. In our tests it moved some heavy elements' by next to nothing, and Bi's in Bi₂Se₃ by over half.", "The gradients are those of the magnetic state, whose order, uneven filling of the orbitals or slight distortion can give a site a gradient or an asymmetry that the structure's symmetry forbids. Where it makes a site's atoms differ, the largest is given. An NQR line leaves out the hyperfine field of that order, which would split it.", "The remaining notes are on the crystal's structure and ground state.", "r²SCAN+rVV10 can give a metal moments that are too large, or that the real one lacks, and can choose the wrong order."], "caution": "Some of these results are doubtful; see the notes after them.", "structure": {"cell": {"a": 13.427, "b": 9.387, "c": 9.961, "beta": 107.95}, "sites": [["Ba", "4e", 0, 0.0974, 0.25], ["Ba", "8f", 0.0246, 0.3212, 0.95], ["Sr", "8f", 0.2323, 0.4269, 0.3443], ["Ir", "4e", 0, 0.4165, 0.25]], "relaxed_in": "r²SCAN+rVV10", "starting_structure": "a calculated one from the Alexandria database"}, "values": {"sites": {"Ba1": {"Vzz_1e21_V_per_m2": -2.32, "asymmetry": 0.98, "isotope": "137Ba", "quadrupole_coupling_size_MHz": 13.3, "highest_NQR_line_MHz": 7.61}, "Ba2": {"Vzz_1e21_V_per_m2": 3.53, "asymmetry": 0.98, "isotope": "137Ba", "quadrupole_coupling_size_MHz": 20.1, "highest_NQR_line_MHz": 11.6}, "Sr": {"Vzz_1e21_V_per_m2": -4.39, "asymmetry": 0.31, "isotope": "87Sr", "quadrupole_coupling_size_MHz": 32.4, "highest_NQR_line_MHz": 5.36}, "Ir": {"Vzz_1e21_V_per_m2": 10.5, "asymmetry": 0.74, "Vzz_axis": "along b (towards a neighbouring Ba)", "isotope": "191Ir", "quadrupole_coupling_size_MHz": 208, "highest_NQR_line_MHz": 113}}}, "ground_state": {"method": "r²SCAN+rVV10", "program": "dft", "energy_above_hull_meV_per_atom": 60, "magnetic_order": "ferromagnetic", "kind_of_order_is_decided_in_this_method": false}, "notes_on_the_results": {"notes": ["The gradient at Ir is less sure than the known error says.", "At Ba1, Ba2 and Sr, a coarser mesh of k-points may change the gradient by up to a quarter, or by 0.04 × 10²¹ V/m² where it is small.", "Where the asymmetry is near 1, Vzz's sign and axis say little.", "The remaining notes are on the crystal's structure and ground state.", "The magnetic order is undecided, since no order with opposed spins was tried."]}, "run_times": {"this_property": ["r²SCAN+rVV10 single point with electric field gradients (12 atoms, 384 k-points, spin-polarised): 11 min on 16 vCPUs (Intel Xeon).", "r²SCAN+rVV10 single point with electric field gradients on a coarser k-mesh as a check (12 atoms, 180 k-points, spin-polarised): 2.7 min on 16 vCPUs (Intel Xeon).", "Together these used 3.7 vCPU-hours."]}}